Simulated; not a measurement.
{"formula": "C36H26Cd2Cl4N8", "space_group": "P-1", "property": "Bader charges", "method": {"name": "r²SCAN+rVV10, with Bader's analysis of the density", "program": "our DFT code", "known_error": "In our tests on over 100 crystals, our DFT code's and VASP's mean charges of an element differed by 0.01 e in the median, and by about 0.3 e at most, in perchlorates, where our DFT code's match a calculation with all the electrons."}, "notes": ["Sites are numbered by element in the order of the structure's list, and are given only where an element's atoms differ by 0.05 e or more.", "A Bader charge is not an oxidation state: in a salt it's usually smaller, and in an alloy it also counts how the atoms share the space.", "Our own script averages the atoms' charges, and gives any maximum of the density on a bond between two like atoms of a non-metal or metalloid to those atoms.", "The remaining notes are on the crystal's structure and ground state.", "In a crystal of molecules, the gap in r²SCAN+rVV10 was typically 35 to 45% narrower than by G₀W₀ in our tests."], "structure": {"cell": {"a": 9.346, "b": 9.274, "c": 9.796, "alpha": 88.19, "beta": 80.21, "gamma": 86.75}, "sites": [["Cd", "2i", 0.2291, 0.2405, 0.2723], ["C", "2i", 0.04, 0.3142, 0.7466], ["C", "2i", 0.0431, 0.174, 0.8003], ["C", "2i", 0.0614, 0.4902, 0.5449], ["C", "2i", 0.0693, 0.3374, 0.6037], ["C", "2i", 0.0767, 0.0607, 0.7095], ["C", "2i", 0.1089, 0.0925, 0.5689], ["C", "2i", 0.2051, 0.5304, 0.466], ["C", "2i", 0.2832, 0.7386, 0.5997], ["C", "2i", 0.2811, 0.5756, 0.9747], ["C", "2i", 0.2948, 0.636, 0.4958], ["C", "2i", 0.3239, 0.7084, 0.0098], ["C", "2i", 0.3689, 0.4956, 0.8726], ["C", "2i", 0.3951, 0.8269, 0.6007], ["C", "2i", 0.4017, 0.514, 0.3086], ["C", "2i", 0.4563, 0.7549, 0.9416], ["C", "2i", 0.4664, 0.2878, 0.6024], ["C", "2i", 0.4789, 0.1882, 0.5017], ["C", "2i", 0.4983, 0.5519, 0.805], ["N", "2i", 0.1052, 0.2275, 0.5158], ["N", "2i", 0.2719, 0.4603, 0.3531], ["N", "2i", 0.4206, 0.6241, 0.3939], ["N", "2i", 0.4591, 0.3202, 0.1576], ["H", "2i", 0.0155, 0.4063, 0.8138], ["H", "2i", 0.0202, 0.1551, 0.9114], ["H", "2i", 0.0334, 0.562, 0.6329], ["H", "2i", 0.077, 0.9497, 0.7474], ["H", "2i", 0.1419, 0.0079, 0.4941], ["H", "2i", 0.1862, 0.7422, 0.6783], ["H", "2i", 0.181, 0.5312, 0.0269], ["H", "2i", 0.2596, 0.7745, 0.0892], ["H", "2i", 0.337, 0.3898, 0.8507], ["H", "2i", 0.3908, 0.9067, 0.6799], ["H", "2i", 0.3709, 0.3019, 0.6805], ["H", "2i", 0.3901, 0.1186, 0.5008], ["H", "2i", 0.4966, 0.8569, 0.9658], ["Cl", "2i", 0.0379, 0.3004, 0.1306], ["Cl", "2i", 0.3154, 0.9856, 0.2555]], "relaxed_in": "r²SCAN+rVV10", "starting_structure": "a measured one from the Crystallography Open Database"}, "values": {"mean_charges_e": {"Cd": 1.21, "C": 0.24, "N": -1.32, "H": 0.09, "Cl": -0.7}, "charges_of_unlike_sites_e": {"C1": -0.04, "C2": -0.03, "C3": 0.06, "C4": 0.52, "C5": -0.02, "C6": 0.5, "C7": 0.54, "C8": -0.01, "C9": -0.02, "C10": 0.31, "C11": -0.02, "C12": -0.01, "C13": 0.0, "C14": 0.98, "C15": 0.54, "C16": 0.38, "C17": 0.03, "C18": 0.55, "H1": 0.09, "H2": 0.11, "H3": 0.07, "H4": 0.09, "H5": 0.1, "H6": 0.12, "H7": 0.11, "H8": 0.11, "H9": 0.05, "H10": 0.08, "H11": 0.1, "H12": 0.09, "H13": 0.09}, "mean_basin_volumes_Å3": {"Cd": 17.2, "C": 10.0, "N": 13.0, "H": 6.0, "Cl": 34.3}}, "ground_state": {"method": "r²SCAN+rVV10", "program": "our DFT code", "energy_above_hull_meV_per_atom": 214, "magnetic_order": "none"}, "notes_on_the_results": {"notes": ["The basins leave out 5% of the cell, where the density is under 0.001 electrons per bohr³.", "The remaining notes are on the crystal's structure and ground state.", "Its volume ends 10% smaller than in the measured structure from which it began. The calculation leaves out thermal and zero-point expansion."]}, "run_times": {"this_property": ["Our DFT code, r²SCAN+rVV10 single point with Bader charges (76 atoms, 48 k-points): 76 s on 16 vCPUs (Intel Xeon)."]}}